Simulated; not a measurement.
{"formula": "SiP2O7", "space_group": "P6_3/m", "property": "point defect", "of": {"defect": "V on Si's site"}, "method": {"name": "HSE06 supercell at one k-point, with the atoms held where r²SCAN left them after a search in PBEsol, and corrected for its size", "program": "VASP 6.6.1, with our DFT code for the band gap and the permittivities, and pydefect 0.10.1 for the correction", "known_error": "Twelve levels of V to Ni in five semiconductors, none an oxide or halide, lay 0.2 eV too near the valence band on average and up to 0.75."}, "notes": ["Charges from +1 to −3 were calculated, in a supercell of 80 atoms whose images lie 9.4 Å apart. There, at one mean-value k-point, away from Γ, VASP relaxed 26 defect structures with PBEsol, and then, with r²SCAN, the best at each charge that the defect held. A relaxation stops, often at its first step in the second functional, once it is predicted to gain under 4 meV more in the first or 8 meV in the second, and that gain is counted. One that runs out of steps may have up to 50 meV left. The size correction (after Kumagai and Oba) uses a static permittivity of 5.6 to 6.1 by axis.", "VASP then ran HSE06 on five of the defect's structures and on the perfect cell, with the atoms held. Those are the states that were stable in r²SCAN or might become so, with any other spin that lay lowest in PBEsol but that neither of the two could hold, and the hybrid hasn't tested any other charge. The valence-band top is the perfect cell's highest level, moved by r²SCAN's step from its k-point to the true top, and the gap of 8.2 eV is HSE06's by our DFT code.", "Only the nearest neighbours are listed, so longer bonds may be left out.", "The remaining notes are on the crystal's structure and ground state.", "A real form can lie above another if it is made at high pressure or temperature. DFT can also misrank two forms, as r²SCAN puts rutile above anatase, and hcp Co above bcc.", "The gap in r²SCAN is typically 20 to 30% too narrow, by our tests."], "caution": "Some of these results are doubtful; see the notes after them.", "structure": {"cell": {"a": 4.718, "c": 12.032}, "sites": [["Si", "2b", 0, 0, 0], ["P", "4f", "1/3", "2/3", 0.12], ["O", "2c", "1/3", "2/3", 0.25], ["O", "12i", 0.0637, 0.3298, 0.086]], "relaxed_in": "r²SCAN", "starting_structure": "a measured one from the Crystallography Open Database"}, "values": {"host_band_gap_eV": 8.19, "stable_charges": [1, 0, -1, -2, -3], "transition_levels": [{"charges": "+1/0", "above_valence_band_eV": 1.42, "below_conduction_band_eV": 6.77}, {"charges": "0/-1", "above_valence_band_eV": 3.49, "below_conduction_band_eV": 4.69}, {"charges": "-1/-2", "above_valence_band_eV": 6.77, "below_conduction_band_eV": 1.42}, {"charges": "-2/-3", "above_valence_band_eV": 8.01, "below_conduction_band_eV": 0.18}]}, "ground_state": {"method": "r²SCAN", "program": "our DFT code", "energy_above_hull_meV_per_atom": 6, "magnetic_order": "none"}, "notes_on_the_results": {"notes": ["As the Fermi level rises through the gap, the defect's charge goes from +1 to 0, then −1, then −2, then −3. (+1/0) lies 1.42 eV above the valence-band top and 6.77 eV below the conduction-band bottom. (0/−1) lies 3.49 eV above the valence-band top and 4.69 eV below the conduction-band bottom. (−1/−2) lies 6.77 eV above the valence-band top and 1.42 eV below the conduction-band bottom. (−2/−3) lies 8.01 eV above the valence-band top and 0.18 eV below the conduction-band bottom.", "Counting from the valence-band top, the study from r²SCAN's energies, in the same gap, has (+1/0) at 2.15 eV; (0/−1) at 3.98 eV; (−1/−2) at 6.85 eV; (−2/−3) at 7.81 eV.", "At a charge of +1, it has 6 O at 1.85 Å, where Si had 6 O at 1.77 Å. At a charge of 0, with one unpaired electron and 96% of the atoms' spin on one V, it has 6 O at 1.90 Å, where Si had 6 O at 1.77 Å. At a charge of −1, with two unpaired electrons and 99% of the atoms' spin on one V, it has 6 O at 1.97 Å, where Si had 6 O at 1.77 Å. At a charge of −2, with three unpaired electrons and 99% of the atoms' spin on one V, it has 6 O at 2.07 Å, where Si had 6 O at 1.77 Å. At a charge of −3, with two unpaired electrons and 77% of the atoms' spin on one V, it has 6 O at 2.10 Å, where Si had 6 O at 1.77 Å.", "At a charge of −3 at least one starting structure didn't settle, or rearranged the whole cell, and is left out. Where V has a partly filled d or f shell, its levels are less sure, since its structures and spins come from semilocal functionals, and a hybrid too can misplace such a shell. That near the conduction-band bottom, and at so high a charge, (−2/−3) may not lie in the gap at all, given the error of the correction for the cell's size.", "In r²SCAN another spin lay about as low at a charge of −3. The hybrid may not have been run with that spin, so such a charge may be more stable than it seems here.", "In the study in r²SCAN, the last electron at a charge of −2 and −3 is bound hardly more deeply, if at all, than one that traps itself in the perfect crystal, which gains 1.65 eV with its self-interaction avoided. So it may belong or pass to the host, and those charges may not be stable. HSE06 often makes so wide a gap too narrow, by a few tenths of an eV or, in the widest, by over 2 eV, so levels may lie further from one edge or both than is given, and one just inside the true gap may be missed.", "The remaining notes are on the crystal's structure and ground state.", "The crystal's relaxation began in space group P6_3 with 20 atoms in the primitive cell, and ended within 0.03 Å of the higher symmetry of space group P6_3/m.", "The crystal lies 6 meV per atom above another structure of this formula, a measured one (COD 8103663) in space group P2_1/c."]}, "run_times": {"this_property": ["Our DFT code, r²SCAN single point (20 atoms, 50 k-points): 8 s on 4 vCPUs (AMD EPYC).", "Our DFT code, HSE06 single point with band energies (20 atoms, 32 k-points, bands at 1 k-point): 27 s on 16 vCPUs (AMD EPYC).", "Our DFT code, r²SCAN single point with band energies (20 atoms, 108 k-points, bands at 4 k-points): 10 s on 4 vCPUs (AMD EPYC).", "Our DFT code, r²SCAN DFPT Γ-point phonons, permittivity and Born charges with their ground state (20 atoms, 50 k-points, further k-points of its own for the field's response): 24 s on 16 vCPUs (AMD EPYC).", "pydefect, finite-size charge corrections, 31 runs: 2 to 3 s each on 4 vCPUs, summing to 76 s.", "Its runs, timed or not, include those on the perfect crystal, and the semilocal search for the defect's structures."]}}